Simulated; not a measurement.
{"formula": "SrAl4O7", "space_group": "C2/c", "property": "point defect", "of": {"defect": "interstitial Sr"}, "method": {"name": "HSE06 supercell at one k-point, with the atoms held where r²SCAN left them after a search in PBEsol, and corrected for its size", "program": "VASP 6.6.1, with our DFT code for the band gap and the permittivities, and pydefect 0.10.1 for the correction", "known_error": "This sort of defect wasn't checked systematically, but donors' levels deeper than 0.1 eV were 0.3 eV from measured ones on average, and anion vacancies' 0.5 eV."}, "notes": ["Charges from +2 to 0 were calculated, in a supercell of 96 atoms whose images lie 10.6 Å apart. There, at one mean-value k-point, away from Γ, VASP relaxed six defect structures with PBEsol, and then, with r²SCAN, the best at each charge that the defect held. A relaxation stops, often at its first step in the second functional, once it is predicted to gain under 4 meV more in the first or 8 meV in the second, and that gain is counted. One that runs out of steps may have up to 50 meV left. The size correction (after Kumagai and Oba) uses a static permittivity of 5.8 to 9.1 by axis.", "Only its likeliest places were calculated, so a lower one may have been missed. Only the nearest neighbours are listed, so longer bonds may be left out.", "The remaining notes are on the crystal's structure and ground state.", "The gap in r²SCAN is typically 20 to 30% too narrow, by our tests."], "caution": "Some of these results are doubtful; see the notes after them.", "structure": {"cell": {"a": 13.059, "b": 9.03, "c": 5.549, "beta": 106.18}, "sites": [["Sr", "4e", 0, 0.1894, 0.25], ["Al", "8f", 0.1215, 0.4402, 0.7654], ["Al", "8f", 0.1685, 0.0867, 0.7942], ["O", "4e", 0, 0.475, 0.25], ["O", "8f", 0.119, 0.0377, 0.045], ["O", "8f", 0.1249, 0.259, 0.6704], ["O", "8f", 0.1903, 0.445, 0.0971]], "relaxed_in": "r²SCAN", "starting_structure": "a measured one from the Crystallography Open Database"}, "values": {"host_band_gap_eV": 5.55, "stable_charges": null, "transition_levels": [{"charges": "+2/+1", "above_valence_band_eV": null, "below_conduction_band_eV": null}, {"charges": "+1/0", "above_valence_band_eV": null, "below_conduction_band_eV": null}]}, "ground_state": {"method": "r²SCAN", "program": "our DFT code", "energy_above_hull_meV_per_atom": 13, "magnetic_order": "none"}, "notes_on_the_results": {"notes": ["VASP then ran HSE06 on two of the defect's structures and on the perfect cell, with the atoms held. Those are the states that were stable in r²SCAN or might become so, and the hybrid hasn't tested any other charge. The valence-band top is the perfect cell's highest level, moved by r²SCAN's step from its k-point to the true top, and the gap of 5.5 eV is HSE06's by our DFT code.", "As the Fermi level rises through the gap, the defect's charge seems to go from +2 to +1, then 0. (+2/+1) isn't settled: at a charge of +1, the study in r²SCAN, with self-interaction taken out, traps its electron, and the hybrid binds it less than that study does, and by under 0.6 eV if at all, on a structure from that study. (+1/0) isn't settled: at a charge of +1, the study in r²SCAN, with self-interaction taken out, traps its electron, and the hybrid binds it less than that study does, and by under 0.6 eV if at all, on a structure from that study. It isn't known whether the defect can turn negative.", "Counting from the valence-band top, the study from r²SCAN's energies, in the same gap, has (+2/+1) at 5.07 eV; (+1/0) not settled. That study's energy at a charge of +1 isn't plain r²SCAN's, whose self-interaction tends to spread a carrier. The trapped electron's energy is taken from its orbital, as calculated in the same structure without that carrier. Not all of that study's levels are settled.", "At a charge of +2, it has 6 O at 2.37 to 2.68 Å.", "With self-interaction taken out, the study in r²SCAN traps an electron 0.47 eV from the conduction-band bottom, at a charge of +1. Methods can differ by half an eV or more on such a carrier, even on one structure.", "These further numbers aren't settled. A state at a charge of +1 isn't counted, since a carrier is bound less than in r²SCAN with its self-interaction taken out. If it is counted, then by HSE06's own states, at +2 and +1, (+2/+1) lies 0.00 eV inside the conduction band.", "HSE06 often makes so wide a gap too narrow, by a few tenths of an eV or, in the widest, by over 2 eV, so levels may lie further from one edge or both than is given, and one just inside the true gap may be missed."]}, "run_times": {"this_property": ["Our DFT code, r²SCAN single point (24 atoms, 32 k-points): 7 s on 4 vCPUs (AMD EPYC 9R45).", "Our DFT code, HSE06 single point (24 atoms, 24 k-points): 47 s on 16 vCPUs (AMD EPYC).", "Our DFT code, r²SCAN single point with band energies (24 atoms, 60 k-points, bands at 4 k-points): 12 s on 4 vCPUs (AMD EPYC).", "Our DFT code, r²SCAN DFPT Γ-point phonons, permittivity and Born charges with their ground state (24 atoms, 32 k-points, further k-points of its own for the field's response): 2.1 min on 4 vCPUs (Intel Xeon 6975P-C).", "pydefect, finite-size charge corrections, 10 runs: 2 to 7 s each on 4 vCPUs, summing to 30 s.", "Its runs, timed or not, include those on the perfect crystal, and the semilocal search for the defect's structures."]}}